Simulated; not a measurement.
{"material": "amorphous Mg₀.₅Si₀.₅O₁.₂₉N₀.₁₄ on monolayer WS₂", "family": "amorphous insulators on monolayer channels", "design": {"channel": "WS2", "host": "Si", "guest": "Mg", "share": 0.5, "nitrogen": 0.1}, "what": "one periodic stack of amorphous Mg₀.₅Si₀.₅O₁.₂₉N₀.₁₄ and monolayer WS₂, with two interfaces", "formula": "Mg28W12H8N8O76S24Si28", "method": "A stack is periodic, with one perfect trigonal prismatic sheet of 12 formula units between the two faces of a film of the insulator. The film was melted and quenched alone by the learned potential PET-MAD, with every mass set to 25 u, and four hydrogens on each face, which extra anions balance (two H₂O in an oxide). Restraints kept it within 21 Å, the anions apart, and each hydrogen on an anion near its face. That potential, with D3's dispersion, laid the sheet on the film and set the stack's height. Then r²SCAN+rVV10 relaxed its atoms for up to about eight steps at Γ, and r²SCAN at one other k-point lined up the sheet and the film's middle by the potentials at their atoms. The insulator's edges are medians over 6 cells of the glass alone, which PET-MAD quenched and r²SCAN relaxed. They are from PBE0 with 1/ε∞ of exact exchange, in one snapshot of PET-MAD's zero-point and 300 K vibrations. The sheet is cut from the 2H crystal, as r²SCAN+rVV10 relaxes that. Its edges are the free sheet's in HSE06, each moved as spin–orbit coupling moves r²SCAN's. The code is our DFT code, but for the crystal, the spin–orbit shifts and the glass's ε∞, which are VASP's.", "check_against_measurements": {"summary": "This method failed its check, against 20 barriers for holes by photoemission on MoS₂ and WS₂ of one or more layers. A change of insulator was 1.31 eV off (root mean square), where 0.5 was allowed and predicting no change gives 1.28. The values were 1.0 eV off, and the worst, one each of TiO₂ and ZnO, 2.5 eV. Three changes of channel on silica were 0.95 eV off, against 0.57. Six conduction edges by internal photoemission were from 0.4 eV too low to 1.4 eV too high. These figures are from before hydrogen was tethered to the anions in the melt. The channel's gap, which the barrier for electrons subtracts, is unchecked, as are the density, the permittivity and the bonds.", "properties": {}}, "caveats": ["The barriers rest on the dipoles of the film's faces, which the potential and the assumed amount of hydrogen set, and the standard errors leave that out. The potential feels no long-range field, and nothing keeps a film unpolarised. So a stack's barriers are for the film's middle, between faces whose own can differ by 2 eV. An insulator that is grown on a sheet may meet it quite differently, and its screening of the sheet's gap isn't included.", "A stack has a gap if r²SCAN gives it over 0.3 eV at its one k-point. The others are averaged in, and the mean is unsound if they are the majority.", "By our own rule, a cell is partly crystallised if its cations' strongest Bragg peak is over half a perfect crystal's. Glassy ones have 0.15 to 0.4 of it, and some lie between.", "The hybrid's gaps of these glasses can miss those of real films by about 2 eV either way. Silica's is 9.9 eV against a measured 8.9 (Afanas'ev and Stesmans, 2000).", "The quick quench leaves defects in some films, such as molecules of water, or silicon with under four anions."], "against_photoemission": "This very pair wasn't compared. In the check's SiO₂ on monolayer WS₂, the barrier for holes is 0.97 eV above one group's measured value. In the check's SiO₂ on multilayer WS₂, the insulator's conduction edge over the channel's valence edge is 0.59 eV above one group's measured value, and the barrier for holes is 0.85 eV above one group's measured value. Nitrogen moves the valence edge, and this design may miss by another amount.", "this_stack": {"electron_barrier_ev": -0.306, "hole_barrier_ev": 4.919, "r2scan_gap_at_one_k_point_ev": 0.234}, "mean_of_all_stacks": {"electron_barrier_ev": 1.965, "hole_barrier_ev": 2.645, "percent_with_a_gap": 87.5}, "partly_crystallised": false, "strongest_bragg_peak_of_the_cations": 0.19, "closest_pair_across_without_hydrogen": {"atoms": "S–O", "angstrom": 3.04}, "hydrogens_on_no_anion": 0, "oxygens_with_two_or_more_hydrogens": 2, "silicons_with_under_four_anions": 1, "quench_ps": 13.8, "structure_from_learned_potential": {"lattice_angstrom": [[10.97, 0.0, 0.0], [-5.485, 9.5, 0.0], [0.0, 0.0, 26.524]], "sites_fractional": [["W", 0.17, 0.6682, 0.0562], ["S", 0.8385, 0.3362, 0.9976], ["S", 0.8374, 0.3353, 0.1152], ["W", 0.3384, 0.0039, 0.0562], ["S", 0.0042, 0.6698, 0.9976], ["S", 0.0051, 0.6689, 0.1155], ["W", 0.1702, 0.1684, 0.0575], ["S", 0.8382, 0.8356, 0.998], ["S", 0.8376, 0.8362, 0.1158], ["W", 0.338, 0.5038, 0.057], ["S", 0.0046, 0.1685, 0.9983], ["S", 0.0037, 0.1692, 0.1159], ["W", 0.5054, 0.8355, 0.056], ["S", 0.1712, 0.5016, 0.9975], ["S", 0.1707, 0.5027, 0.1154], ["W", 0.5062, 0.3366, 0.0568], ["S", 0.171, 0.0033, 0.9981], ["S", 0.1734, 0.0038, 0.116], ["W", 0.6713, 0.6691, 0.0569], ["S", 0.3372, 0.3354, 0.9992], ["S", 0.3388, 0.3373, 0.1159], ["W", 0.8376, 0.0017, 0.0567], ["S", 0.5045, 0.6681, 0.9976], ["S", 0.5045, 0.6704, 0.1157], ["W", 0.6711, 0.1692, 0.056], ["S", 0.3379, 0.8361, 0.9973], ["S", 0.3385, 0.8356, 0.1139], ["W", 0.8382, 0.503, 0.0566], ["S", 0.5046, 0.1698, 0.9974], ["S", 0.5056, 0.17, 0.1149], ["W", 0.0047, 0.8359, 0.0571], ["S", 0.6716, 0.503, 0.9979], ["S", 0.6721, 0.5031, 0.1159], ["W", 0.0045, 0.3355, 0.0567], ["S", 0.6715, 0.0024, 0.9971], ["S", 0.6701, 0.0027, 0.1151], ["O", 0.0944, 0.1282, 0.5026], ["Si", 0.7405, 0.0446, 0.404], ["O", 0.8941, 0.8337, 0.4708], ["N", 0.917, 0.7824, 0.2443], ["Si", 0.5013, 0.5095, 0.2953], ["O", 0.7354, 0.6964, 0.3898], ["O", 0.7117, 0.0378, 0.4646], ["O", 0.1097, 0.1587, 0.6007], ["Mg", 0.8418, 0.7554, 0.542], ["O", 0.8648, 0.205, 0.7762], ["O", 0.7881, 0.9613, 0.6383], ["O", 0.3886, 0.1131, 0.7746], ["O", 0.7981, 0.3661, 0.2824], ["Si", 0.0252, 0.6547, 0.3595], ["O", 0.4062, 0.7704, 0.7798], ["O", 0.8818, 0.6051, 0.3268], ["Mg", 0.5649, 0.51, 0.5742], ["Mg", 0.2918, 0.2974, 0.3999], ["O", 0.3261, 0.9125, 0.8424], ["Si", 0.7667, 0.4591, 0.6052], ["O", 0.1137, 0.9176, 0.7982], ["Si", 0.5584, 0.1443, 0.7649], ["O", 0.3938, 0.4035, 0.3372], ["Si", 0.4115, 0.1201, 0.4778], ["Si", 0.9353, 0.8206, 0.7882], ["Mg", 0.4781, 0.8822, 0.4469], ["O", 0.7439, 0.1713, 0.3723], ["O", 0.2011, 0.4232, 0.6416], ["O", 0.4432, 0.6848, 0.4626], ["O", 0.5808, 0.2204, 0.4659], ["O", 0.347, 0.6879, 0.3757], ["O", 0.1705, 0.7526, 0.3295], ["Si", 0.4829, 0.8957, 0.5927], ["O", 0.2378, 0.5497, 0.8591], ["O", 0.8859, 0.3779, 0.4864], ["Mg", 0.6228, 0.4121, 0.4346], ["O", 0.3835, 0.1865, 0.632], ["O", 0.7697, 0.6047, 0.5945], ["Mg", 0.7136, 0.1866, 0.5136], ["Si", 0.5063, 0.0132, 0.265], ["Si", 0.7389, 0.4428, 0.3149], ["O", 0.6201, 0.8924, 0.3835], ["O", 0.083, 0.9057, 0.5562], ["Si", 0.2535, 0.2613, 0.848], ["Mg", 0.2073, 0.8257, 0.5334], ["O", 0.6122, 0.8886, 0.5629], ["Mg", 0.3755, 0.8303, 0.7104], ["O", 0.576, 0.0413, 0.8042], ["Mg", 0.1862, 0.3292, 0.5034], ["O", 0.5456, 0.0949, 0.7067], ["Mg", 0.2814, 0.2852, 0.6412], ["O", 0.5877, 0.4845, 0.7262], ["Mg", 0.2315, 0.5767, 0.4322], ["Si", 0.8493, 0.0979, 0.7302], ["N", 0.0864, 0.6228, 0.4975], ["O", 0.7449, 0.3916, 0.6598], ["O", 0.1987, 0.3069, 0.8968], ["O", 0.2702, 0.2326, 0.7164], ["O", 0.3815, 0.9451, 0.3831], ["O", 0.2163, 0.6355, 0.6935], ["Si", 0.4867, 0.5749, 0.4877], ["N", 0.8179, 0.1741, 0.5768], ["O", 0.644, 0.3101, 0.774], ["O", 0.6156, 0.3446, 0.5734], ["Mg", 0.3323, 0.0777, 0.6959], ["O", 0.6551, 0.3706, 0.3667], ["Mg", 0.9035, 0.0147, 0.4744], ["N", 0.0081, 0.824, 0.2192], ["O", 0.4249, 0.9927, 0.2131], ["Si", 0.525, 0.5523, 0.6896], ["O", 0.9175, 0.6996, 0.7477], ["O", 0.9118, 0.475, 0.5811], ["O", 0.463, 0.4789, 0.6358], ["O", 0.9476, 0.4825, 0.738], ["O", 0.1037, 0.4137, 0.5505], ["Si", 0.0645, 0.043, 0.5561], ["N", 0.147, 0.1098, 0.3501], ["O", 0.2922, 0.1375, 0.8588], ["Mg", 0.0013, 0.3224, 0.3865], ["O", 0.9885, 0.2222, 0.321], ["O", 0.2791, 0.1372, 0.2368], ["O", 0.5042, 0.8226, 0.8696], ["Si", 0.9561, 0.3451, 0.7399], ["O", 0.8787, 0.2287, 0.6873], ["Mg", 0.2865, 0.562, 0.5826], ["Mg", 0.551, 0.1603, 0.3668], ["O", 0.3922, 0.4458, 0.2471], ["O", 0.1703, 0.3739, 0.4318], ["Si", 0.9825, 0.0769, 0.3425], ["O", 0.6664, 0.0393, 0.2646], ["O", 0.378, 0.1699, 0.5323], ["O", 0.4786, 0.474, 0.4401], ["Si", 0.6586, 0.8644, 0.6746], ["Mg", 0.4729, 0.3361, 0.7725], ["O", 0.8528, 0.9357, 0.3167], ["Si", 0.4546, 0.8868, 0.8243], ["O", 0.8272, 0.5694, 0.4503], ["Mg", 0.7693, 0.486, 0.7319], ["Si", 0.8624, 0.7272, 0.4265], ["O", 0.3789, 0.3994, 0.819], ["Mg", 0.815, 0.2089, 0.2933], ["O", 0.335, 0.1502, 0.4306], ["O", 0.5105, 0.8524, 0.6531], ["O", 0.3736, 0.4817, 0.5329], ["O", 0.6434, 0.7143, 0.6805], ["O", 0.2358, 0.883, 0.704], ["N", 0.5193, 0.0629, 0.5896], ["O", 0.3315, 0.7641, 0.5751], ["N", 0.1265, 0.375, 0.74], ["Mg", 0.5336, 0.6749, 0.3883], ["O", 0.9902, 0.0866, 0.7244], ["Mg", 0.0074, 0.2712, 0.6126], ["Mg", 0.2105, 0.9871, 0.3853], ["O", 0.4355, 0.8557, 0.2959], ["O", 0.3664, 0.9537, 0.4851], ["Si", 0.4685, 0.1816, 0.5839], ["O", 0.9066, 0.0755, 0.402], ["N", 0.0203, 0.5245, 0.396], ["O", 0.3904, 0.5498, 0.7195], ["O", 0.5716, 0.6756, 0.3107], ["O", 0.0173, 0.7779, 0.3965], ["Si", 0.7744, 0.0073, 0.5802], ["O", 0.8791, 0.9584, 0.5513], ["Mg", 0.7897, 0.7297, 0.3156], ["Si", 0.2304, 0.4996, 0.6968], ["O", 0.6364, 0.6376, 0.5155], ["O", 0.4849, 0.1225, 0.2982], ["Si", 0.0006, 0.4712, 0.5337], ["Mg", 0.6407, 0.8806, 0.3054], ["Si", 0.1362, 0.2196, 0.7471], ["O", 0.7018, 0.9532, 0.727], ["Si", 0.9565, 0.5311, 0.4536], ["Mg", 0.2555, 0.2451, 0.2905], ["O", 0.6472, 0.5049, 0.2857], ["Mg", 0.0838, 0.6985, 0.7202], ["Mg", 0.3606, 0.5719, 0.7995], ["O", 0.1278, 0.1897, 0.8065], ["Si", 0.2701, 0.0124, 0.8198], ["Si", 0.3363, 0.8094, 0.3457], ["Mg", 0.6894, 0.1861, 0.6488], ["H", 0.3513, 0.114, 0.2462], ["H", 0.418, 0.4572, 0.2116], ["H", 0.2568, 0.1102, 0.2015], ["H", 0.4132, 0.9285, 0.1855], ["H", 0.2122, 0.4666, 0.8807], ["H", 0.2657, 0.6278, 0.8821], ["H", 0.5425, 0.8733, 0.9008], ["H", 0.2399, 0.3085, 0.9299]]}, "structure_after_r2scan": {"lattice_angstrom": [[10.97, 0.0, 0.0], [-5.485, 9.5, 0.0], [0.0, 0.0, 26.524]], "sites_fractional": [["W", 0.1648, 0.6729, 0.0568], ["S", 0.8332, 0.3402, 0.9984], ["S", 0.8321, 0.3395, 0.1149], ["W", 0.3307, 0.0145, 0.0561], ["S", 0.999, 0.6741, 0.9974], ["S", 0.9981, 0.6735, 0.1155], ["W", 0.1624, 0.1668, 0.0568], ["S", 0.8309, 0.8404, 0.9973], ["S", 0.8315, 0.8403, 0.1167], ["W", 0.3371, 0.5197, 0.0573], ["S", 0.9967, 0.1709, 0.9981], ["S", 0.9983, 0.1717, 0.1162], ["W", 0.4984, 0.829, 0.057], ["S", 0.1648, 0.5088, 0.9972], ["S", 0.1645, 0.5087, 0.1167], ["W", 0.5004, 0.3411, 0.0565], ["S", 0.1616, 0.0049, 0.9959], ["S", 0.162, 0.0045, 0.1166], ["W", 0.6622, 0.674, 0.057], ["S", 0.3315, 0.3442, 0.9996], ["S", 0.3328, 0.3441, 0.1153], ["W", 0.8309, 0.0048, 0.0571], ["S", 0.5009, 0.673, 0.9946], ["S", 0.5015, 0.673, 0.1197], ["W", 0.6616, 0.173, 0.0563], ["S", 0.3328, 0.8422, 0.9983], ["S", 0.3332, 0.8439, 0.1148], ["W", 0.8311, 0.5079, 0.0566], ["S", 0.4993, 0.1768, 0.9966], ["S", 0.4995, 0.177, 0.1156], ["W", 0.9978, 0.8399, 0.0565], ["S", 0.6646, 0.5086, 0.9974], ["S", 0.6639, 0.5077, 0.1162], ["W", 0.0024, 0.3407, 0.0569], ["S", 0.663, 0.0035, 0.9979], ["S", 0.6632, 0.0052, 0.1156], ["O", 0.0959, 0.1301, 0.5061], ["Si", 0.7494, 0.0351, 0.4033], ["O", 0.907, 0.8331, 0.4695], ["N", 0.9262, 0.7782, 0.2416], ["Si", 0.5087, 0.5034, 0.2919], ["O", 0.7501, 0.7072, 0.3855], ["O", 0.7294, 0.0305, 0.4647], ["O", 0.1032, 0.1581, 0.6043], ["Mg", 0.85, 0.7537, 0.5402], ["O", 0.8647, 0.2062, 0.7779], ["O", 0.7854, 0.9646, 0.6392], ["O", 0.3834, 0.1128, 0.7769], ["O", 0.7964, 0.3541, 0.2838], ["Si", 0.0303, 0.6479, 0.3582], ["O", 0.4096, 0.7733, 0.7837], ["O", 0.8881, 0.6006, 0.3254], ["Mg", 0.5678, 0.5113, 0.5728], ["Mg", 0.2863, 0.286, 0.3942], ["O", 0.3237, 0.9134, 0.8447], ["Si", 0.7692, 0.4603, 0.6078], ["O", 0.1102, 0.9155, 0.8008], ["Si", 0.5541, 0.1463, 0.7676], ["O", 0.4086, 0.3898, 0.3336], ["Si", 0.4167, 0.1213, 0.4769], ["Si", 0.9335, 0.8174, 0.7918], ["Mg", 0.4681, 0.8767, 0.4469], ["O", 0.7652, 0.177, 0.379], ["O", 0.2007, 0.4277, 0.6424], ["O", 0.4404, 0.6851, 0.4596], ["O", 0.5861, 0.2173, 0.4611], ["O", 0.3491, 0.6491, 0.3634], ["O", 0.1664, 0.7195, 0.3222], ["Si", 0.4793, 0.8949, 0.5953], ["O", 0.2522, 0.5597, 0.8639], ["O", 0.8901, 0.3835, 0.4881], ["Mg", 0.6271, 0.4203, 0.434], ["O", 0.3806, 0.19, 0.6315], ["O", 0.7737, 0.6053, 0.5945], ["Mg", 0.7297, 0.188, 0.507], ["Si", 0.499, 0.0149, 0.2739], ["Si", 0.746, 0.4423, 0.3141], ["O", 0.6219, 0.8912, 0.3801], ["O", 0.0835, 0.9085, 0.5596], ["Si", 0.2503, 0.261, 0.8494], ["Mg", 0.2065, 0.8293, 0.5345], ["O", 0.6072, 0.8858, 0.5654], ["Mg", 0.3723, 0.8285, 0.7137], ["O", 0.5739, 0.0454, 0.807], ["Mg", 0.1858, 0.3308, 0.5], ["O", 0.5431, 0.0984, 0.7093], ["Mg", 0.2801, 0.2892, 0.641], ["O", 0.5848, 0.486, 0.7271], ["Mg", 0.2389, 0.5613, 0.4231], ["Si", 0.8479, 0.0995, 0.7315], ["N", 0.0742, 0.6317, 0.5026], ["O", 0.7449, 0.3958, 0.6633], ["O", 0.1925, 0.3069, 0.8972], ["O", 0.2699, 0.2363, 0.7173], ["O", 0.3491, 0.8854, 0.3881], ["O", 0.2121, 0.6356, 0.6982], ["Si", 0.4909, 0.581, 0.4858], ["N", 0.8144, 0.1717, 0.5756], ["O", 0.638, 0.312, 0.7763], ["O", 0.6191, 0.3436, 0.5767], ["Mg", 0.3321, 0.0759, 0.6942], ["O", 0.6661, 0.379, 0.3669], ["Mg", 0.9137, 0.0125, 0.4729], ["N", 0.0273, 0.8235, 0.2211], ["O", 0.4226, 0.01, 0.221], ["Si", 0.525, 0.5551, 0.6896], ["O", 0.9126, 0.7008, 0.7495], ["O", 0.9144, 0.4673, 0.5872], ["O", 0.465, 0.4837, 0.6354], ["O", 0.9448, 0.4835, 0.7421], ["O", 0.1054, 0.4186, 0.5499], ["Si", 0.0621, 0.0437, 0.5592], ["N", 0.1525, 0.0991, 0.345], ["O", 0.2869, 0.1364, 0.8612], ["Mg", 0.9909, 0.3127, 0.3839], ["O", 0.9903, 0.2164, 0.319], ["O", 0.2733, 0.1297, 0.2238], ["O", 0.5055, 0.8312, 0.8743], ["Si", 0.9549, 0.3467, 0.7418], ["O", 0.875, 0.2303, 0.6894], ["Mg", 0.2911, 0.5645, 0.5806], ["Mg", 0.5849, 0.1783, 0.3738], ["O", 0.4056, 0.4382, 0.243], ["O", 0.1659, 0.3585, 0.4272], ["Si", 0.9889, 0.0711, 0.3375], ["O", 0.6599, 0.0466, 0.2695], ["O", 0.3909, 0.1782, 0.5313], ["O", 0.4886, 0.487, 0.4368], ["Si", 0.6582, 0.8659, 0.6757], ["Mg", 0.4657, 0.3357, 0.7716], ["O", 0.8554, 0.9353, 0.3095], ["Si", 0.4552, 0.8907, 0.828], ["O", 0.8323, 0.5721, 0.446], ["Mg", 0.7649, 0.4849, 0.7339], ["Si", 0.8744, 0.7326, 0.4227], ["O", 0.3757, 0.3985, 0.8201], ["Mg", 0.8382, 0.2111, 0.28], ["O", 0.3377, 0.1455, 0.4292], ["O", 0.5078, 0.8501, 0.6562], ["O", 0.3758, 0.4829, 0.5303], ["O", 0.6462, 0.7173, 0.6827], ["O", 0.2337, 0.883, 0.7068], ["N", 0.5127, 0.06, 0.5968], ["O", 0.3286, 0.7647, 0.5775], ["N", 0.1243, 0.3752, 0.741], ["Mg", 0.5438, 0.6726, 0.3851], ["O", 0.988, 0.0868, 0.726], ["Mg", 0.0061, 0.277, 0.6102], ["Mg", 0.2243, 0.9816, 0.3822], ["O", 0.4333, 0.8496, 0.2953], ["O", 0.3713, 0.9573, 0.4878], ["Si", 0.4697, 0.1821, 0.5849], ["O", 0.9107, 0.0549, 0.3981], ["N", 0.0299, 0.5258, 0.3983], ["O", 0.3901, 0.5525, 0.72], ["O", 0.5788, 0.6706, 0.3067], ["O", 0.0281, 0.778, 0.3925], ["Si", 0.7716, 0.0053, 0.5799], ["O", 0.8763, 0.9539, 0.5523], ["Mg", 0.7968, 0.7297, 0.3102], ["Si", 0.2288, 0.5011, 0.698], ["O", 0.6398, 0.6433, 0.515], ["O", 0.4658, 0.108, 0.3126], ["Si", 0.0015, 0.4793, 0.5364], ["Mg", 0.6431, 0.8776, 0.3022], ["Si", 0.1347, 0.2211, 0.7478], ["O", 0.7026, 0.9534, 0.7288], ["Si", 0.9627, 0.5371, 0.4548], ["Mg", 0.2945, 0.2147, 0.2897], ["O", 0.6576, 0.5028, 0.2827], ["Mg", 0.0788, 0.699, 0.7211], ["Mg", 0.3668, 0.5767, 0.8025], ["O", 0.1263, 0.1891, 0.8072], ["Si", 0.2671, 0.0125, 0.8223], ["Si", 0.3279, 0.7748, 0.3429], ["Mg", 0.6867, 0.1875, 0.6497], ["H", 0.3275, 0.0801, 0.2181], ["H", 0.4334, 0.46, 0.2079], ["H", 0.2293, 0.1267, 0.1916], ["H", 0.4117, 0.9489, 0.1926], ["H", 0.2163, 0.4718, 0.8835], ["H", 0.2879, 0.6352, 0.8885], ["H", 0.5375, 0.8774, 0.9066], ["H", 0.2305, 0.3075, 0.9309]]}, "definitions": "The barrier for holes is the channel's valence edge less the insulator's, and that for electrons is the insulator's conduction edge less the channel's. By our own rule, the glass's valence edge passes over one filled level for every 20 anions, which in oxides usually puts it 0.2 to 0.7 eV under the highest, and with nitrogen can put it further. Its conduction edge passes over up to as many empty levels that are spread over fewer than ten atoms.", "run_times": ["r²SCAN and HSE06 on the channel in our DFT code, 2 runs (3 to 12 atoms): 22 to 28 s each on 16 vCPUs (AMD EPYC, Intel Xeon).", "melt, quench and vibrations of the glass with PET-MAD, 6 runs (126 atoms): 2,773 to 2,915 s each on 4 vCPUs (AMD EPYC).", "r²SCAN relaxation of the glass in our DFT code, 6 runs (126 atoms): 111 to 414 s each on 16 vCPUs (AMD EPYC).", "levels of the glass in our DFT code, once with HSE06 and twice with dielectric-dependent PBE0, 6 runs (126 atoms): 285 to 457 s each on 16 vCPUs (AMD EPYC).", "melt and quench of the film with PET-MAD, 16 runs (148 atoms): 2,473 to 2,885 s each on 4 vCPUs (AMD EPYC).", "relaxation of the sheet on the film with PET-MAD and D3, 16 runs (184 atoms): 605 to 832 s each on 4 vCPUs (AMD EPYC).", "r²SCAN+rVV10 relaxation of the stack in our DFT code, 16 runs (184 atoms): 73 to 186 s each on 16 vCPUs (AMD EPYC, Intel Xeon)."]}